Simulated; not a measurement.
{"formula": "Sc2FeAu", "space_group": "P4/mmm", "property": "optical response and colour of a metal", "method": {"name": "r²SCAN", "program": "dft", "known_error": "In our tests on 21 metals, its reflectance near 633 nm missed the measured one by 4 percentage points in the median, but by 19 to 28 in copper, TiN and AuAl₂, and in an earlier test by 38 in VN."}, "notes": ["The spectrum is that of independent particles, without local fields or spin–orbit coupling. The free electrons' damping isn't calculated, but taken as 0.1 eV. The transitions between bands are smeared by 0.1 eV, and their lifetimes, which would smooth peaks and dips, are left out.", "A reflectance is a flat surface's at normal incidence, and the colour is that of its mirror reflection in daylight. They and ε are means over polarisations. The film is free-standing and has that mean ε, and the sunlight is AM1.5G. The sphere is far smaller than the wavelength, and a value for a range is a mean over photon energy.", "r²SCAN puts the filled d bands of Au too high, so any transitions from them begin too low, in a true metal by some tenths of an eV. These are the figures of the magnetic order that is given, and can change much with that order. The plasma energy and colour can be far off if the moments are false.", "The lowest plasmon is taken as the first energy at which ε₁ rises through zero with an ε₂ under 2, or under 5 if that zero is sharp. The strongest peak of energy loss can lie far higher. Over 8 eV ε₁ often grazes zero, so the plasmon can be many eV wide, and another zero could have counted. Its energy hasn't been tested against measurement.", "The remaining notes are on the crystal's structure and ground state.", "r²SCAN puts the magnetic metals Cr, Fe and Co too low in energy beside many of their compounds, so one that has been made can seem unstable, most of all where that element is among its competing phases.", "r²SCAN can give a metal moments that are too large, or that the real one lacks, and can choose the wrong order."], "structure": {"cell": {"a": 3.284, "c": 6.607}, "sites": [["Sc", "2g", 0, 0, 0.2329], ["Fe", "1c", 0.5, 0.5, 0], ["Au", "1d", 0.5, 0.5, 0.5]], "relaxed_in": "r²SCAN", "starting_structure": "a calculated one from the Alexandria database"}, "values": {"unscreened_plasma_energy_of_free_electrons_eV": 5.62, "least_unscreened_plasma_energy_over_polarisations_eV": 4.96, "polarisation_of_plasmon_and_onset": "across c", "lowest_plasmon_eV": 12.66, "interband_onset_eV": null, "reflectance_percent": {"450 nm": 41, "550 nm": 46, "633 nm": 51, "650 nm": 51}, "permittivity_at_633_nm": {"ε1": -1.7, "ε2": 13}, "interband_ε2": {"0.5 eV": 18, "0.75 eV": 10, "1 eV": 14, "1.25 eV": 15, "1.5 eV": 16, "2 eV": 13, "3 eV": 9.9, "5 eV": 8.0}, "plasmonic_quality_−ε1/ε2_at_633_nm": 0.13, "colour_CIELAB": {"L*": 74, "a*": 1, "b*": 5, "C*": 5}, "sunlight_absorbed_by_an_opaque_piece_percent": 43, "daylight_through_a_10_nm_film_percent": 34, "width_of_hyperbolic_range_eV": 0.0, "absorption_of_a_small_sphere_in_water_um2_per_um3": {"400 to 700 nm": 21, "700 to 1350 nm": 7.9}, "mean_interband_ε2_from_800_to_2500_nm": 14}, "ground_state": {"method": "r²SCAN", "program": "dft", "energy_above_hull_meV_per_atom": 126, "magnetic_order": "ferromagnetic"}, "notes_on_the_results": {"notes": ["The free electrons' plasma energy is 5.62 eV (5.9 across c and 5.0 along c). The plasmon is given for light polarised across c, where the crystal conducts best. That polarisation's ε₁ first rises through zero at 2.47 eV, but with an ε₂ of 9.2 that is too damped to count as a plasmon. The lowest zero that is sharp, or has little loss, is the plasmon at 12.66 eV.", "Up to 8 eV, the mean ε₂ of the transitions between bands has local peaks of 16 at 1.2 eV and 11 at 3.8 eV. For light polarised across c, the ε₂ of the transitions between bands is already over 1 at 0.3 eV, the lowest energy that is looked at, so no onset is given. A clear window, in which it stays under 1 just above the plasmon, is looked for only where the plasmon lies under 5 eV.", "At 633 nm, by axis, ε is −3.4 + 12i across c and 1.7 + 16i along c. Depending on the polarisation, it reflects 52% across c and 48% along c, a contrast of 4 points.", "Between 0.5 and 5 eV, a small sphere of it in water absorbs with its most prominent peak at 3.23 eV, where its cross-section for each volume is 32 μm² per μm³ and ε is −0.76 + 7.3i for the polarisation that absorbs most. By 5 eV that cross-section has risen further, to 61. The sphere's plasmon needs ε₁ near −3.5 and a small ε₂.", "From 1.40 eV to 2.40 eV, ε₁ is negative for one polarisation and positive for another, and that is the widest of several such stretches. But to count as hyperbolic it has to be larger in size than ε₂ in both, and no such range is 0.05 eV wide. Within that stretch it comes nearest at 2.18 eV, where ε is −1.8 + 10i across c and 2.7 + 16i along c."]}, "run_times": {"this_property": ["r²SCAN single point with independent-particle optics (4 atoms, 3,136 k-points, 1,568-point k-mesh for the optics, 69 bands, k·p interpolation between the k-points, spin-polarised): 2.0 min on 4 vCPUs (AMD EPYC)."]}}